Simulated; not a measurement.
{"formula": "InP", "space_group": "P6_3mc", "property": "point defect", "of": {"defect": "Sn on In's site"}, "method": {"name": "HSE06 supercell at one k-point, with the atoms held where r²SCAN+rVV10 left them after a search in PBEsol, and corrected for its size", "program": "VASP 6.6.1, with our DFT code for the band gap and the permittivities, and pydefect 0.10.1 for the correction", "known_error": "Twenty donors' levels were 0.13 eV from measured ones on average, but the eight deeper than 0.1 eV were 0.3 off and the worst 1.2."}, "notes": ["Charges from +1 to −1 were calculated, in a supercell of 48 atoms whose images lie 10.8 Å apart. There, at one mean-value k-point, away from Γ, VASP relaxed nine defect structures with PBEsol, and then, with r²SCAN+rVV10, the best at each charge that the defect held. A relaxation stops, often at its first step in the second functional, once it is predicted to gain under 4 meV more in the first or 8 meV in the second, and that gain is counted. One that runs out of steps may have up to 50 meV left. The size correction (after Kumagai and Oba) uses a static permittivity of 11.8 to 12.5 by axis.", "Only the nearest neighbours are listed, so longer bonds may be left out.", "A shallow level's depth isn't the hybrid's own, since the model takes its mass and permittivity from the study in r²SCAN.", "The remaining notes are on the crystal's structure and ground state.", "The gap in r²SCAN+rVV10 is typically 20 to 30% too narrow, by our tests."], "caution": "Some of these results are doubtful; see the notes after them.", "values": {"host_band_gap_eV": 1.48, "stable_charges": [1, 0], "transition_levels": [{"charges": "+1/0", "above_valence_band_eV": 1.48, "below_conduction_band_eV": 0.0, "kind": "shallow donor"}]}, "structure": {"cell": {"a": 4.155, "c": 6.82}, "sites": [["In", "2b", "1/3", "2/3", 0], ["P", "2b", "1/3", "2/3", 0.3745]], "relaxed_in": "r²SCAN+rVV10", "starting_structure": "a calculated one from the Open Quantum Materials Database"}, "ground_state": {"method": "r²SCAN+rVV10", "program": "our DFT code", "energy_above_hull_meV_per_atom": 0, "magnetic_order": "none"}, "notes_on_the_results": {"notes": ["VASP then ran HSE06 on two of the defect's structures and on the perfect cell, with the atoms held. Those are the states that were stable in r²SCAN or might become so, and the hybrid hasn't tested any other charge. The valence-band top is the perfect cell's highest level, moved by r²SCAN's step from its k-point to the true top, and the gap of 1.5 eV is HSE06's by our DFT code.", "As the Fermi level rises through the gap, the defect's charge goes from +1 to 0. (+1/0) is shallow: no deeper state of its electron was found, and a hydrogen-like model with a calculated band mass of 0.1 free-electron masses binds it by under 0.01 eV. No negative state was found to be stable in the gap.", "Counting from the valence-band top, the study from r²SCAN+rVV10's energies, in the same gap, has (+1/0) shallow, under 0.01 eV from the conduction-band bottom by a hydrogen-like model.", "At a charge of +1, it has 4 P at 2.52 Å, where In had 4 P at 2.55 Å.", "Another form of this crystal is 5 meV per atom lower, so this one may be unstable to a distortion that this supercell can't hold."]}, "run_times": {"this_property": ["Our DFT code, r²SCAN single point, 2 runs (4 atoms): 5 s (144 k-points) and 6 s (486 k-points) on 4 vCPUs (AMD EPYC).", "Our DFT code, r²SCAN single point with band energies, 3 runs (4 atoms): from 6 s (245 k-points, bands at 4 k-points) to 9 s (144 k-points, bands at 3 k-points) on 4 vCPUs, summing to 23 s.", "Our DFT code, HSE06 single point (4 atoms, 196 k-points): 13 s on 16 vCPUs (AMD EPYC).", "Our DFT code, r²SCAN DFPT Γ-point phonons, permittivity and Born charges with their ground state (4 atoms, 320 k-points, 847-point k-mesh for the density and further k-points of its own for the field's response): 73 s on 4 vCPUs (AMD EPYC).", "pydefect, finite-size charge corrections, 17 runs: 2 to 3 s each on 4 vCPUs, summing to 41 s.", "Its runs, timed or not, include those on the perfect crystal, and the semilocal search for the defect's structures."]}}